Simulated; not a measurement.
{"formula": "Er3Al5O12", "space_group": "Ia-3d", "property": "relaxed structure and ground state", "method": {"name": "PBE0", "program": "our DFT code", "in_general": "The crystal is relaxed with density functional theory in our DFT code, a plane-wave PAW code, using PBE0, a hybrid functional with a quarter of exact exchange, with spin. DFT starts from a learned potential's guess (PET-MAD or PET-OMat) where that lies near the starting structure, and from the starting structure too where the guess goes far. A few collinear magnetic orders are tried wherever a moment survives, and the relaxation keeps the starting symmetry unless such an order lowers it. All this is at 0 K, for perfectly ordered crystals, without zero-point energy, spin–orbit coupling, a Hubbard U or long-range dispersion forces. Here r²SCAN relaxes each crystal first and searches its magnetic orders. PBE0 then relaxes it again on a coarser k-mesh, and its energy is corrected to the usual mesh by the change that r²SCAN shows between the two. In HSE06, where we tested it, that leaves an error of about 2 meV per atom in an insulator, and up to 20 in a metal. Where both functionals give a crystal no moments and a gap of over 0.15 eV, and r²SCAN shows that the coarser mesh displaces its structure, that is corrected in the same way.", "caveats": ["Holding 4f in the core can leave false steps in formation energy against La and Lu, which keep it in the valence. We haven't measured them in PBE0. A frozen 4f shell overstates the lanthanides' contraction. In our r²SCAN tests against measured cells, insulators' volumes were typically 2% too large with Pr or Nd and 1 to 2% too small with Dy to Tm, against 0.5% too large with Y, La or Lu.", "Our PAW files hold the 4f electrons of Er in the core, as those of a trivalent ion, so its 4f moments and levels are left out unless a method treats that shell by name."]}, "notes": ["Er is calculated as trivalent, with its 4f electrons held in the core, so their moment and levels are left out. Its PAW file is pslibrary's, regenerated by Quantum ESPRESSO 7.5's atomic code with an added f projector that was set by agreement with VASP.", "Holding 4f in the core can leave false steps in formation energy against La and Lu, which keep it in the valence. We haven't measured them in PBE0. A frozen 4f shell overstates the lanthanides' contraction. In our r²SCAN tests against measured cells, insulators' volumes were typically 2% too large with Pr or Nd and 1 to 2% too small with Dy to Tm, against 0.5% too large with Y, La or Lu."], "values": {"volume_Å3_per_atom": 10.61, "density_g_per_cm3": 6.48, "band_gap_eV": 7.22, "least_direct_gap_eV": 7.22, "magnetic_order_without_4f_moments": "none"}, "structure": {"cell": {"a": 11.931}, "sites": [["Er", "24c", 0.125, 0, 0.25], ["Al", "16a", 0, 0, 0], ["Al", "24d", 0.375, 0, 0.25], ["O", "96h", 0.0299, 0.0515, 0.6494]], "relaxed_in": "PBE0", "starting_structure": "a measured one from the Crystallography Open Database", "before_relaxation": {"space_group": "Ia-3d", "cell": {"a": 11.983}, "sites": [["Er", "24c", 0.125, 0, 0.25], ["Al", "16a", 0, 0, 0], ["Al", "24d", 0.375, 0, 0.25], ["O", "96h", 0.0303, 0.051, 0.649]]}}, "measured": ["Measured at 295 K: a = 11.983 Å (Dobrzycki et al., Inorganic Chemistry, 2004; COD 4312132). The relaxed volume is 1.3% smaller. In the measured cell, the relaxed fractional coordinates put every atom within 0.01 Å of its measured place."], "notes_on_the_results": {"notes": ["Relaxed Er₃Al₅O₁₂: space group Ia-3d, 80 atoms in the primitive cell, 10.61 Å³ per atom, 6.48 g/cm³", "Neighbours: Er has 8 O (4 at 2.29 and 4 at 2.41 Å). Al1 has 6 O at 1.92 Å [AlO₆ octahedron, angles 86 to 94°]. Al2 has 4 O at 1.76 Å [AlO₄ tetrahedron, angles 100 to 114°]. O has 2 Al at 1.76 and 1.92 Å (130° apart) and 2 Er at 2.29 and 2.41 Å. The shortest Er–Al distance is 2.98 Å, Al–Al 3.33 Å and Er–Er 3.65 Å.", "Formation energy: −3.462 eV per atom, from hcp Er (space group P6_3/mmc), fcc Al (space group Fm-3m) and O₂ molecules.", "Magnetism: no moments. Er's 4f moment is left out, since its 4f electrons are held in the core.", "r²SCAN had relaxed the crystal to 10.62 Å³ per atom.", "Band gap (PBE0): 7.22 eV, direct, at Γ. On this structure r²SCAN's gap is 5.33 eV, and direct."]}, "run_times": {"this_calculation": ["The learned potential PET-OMat, first guess at the structure, which DFT may not use (80 atoms): 11 s on 4 vCPUs (Intel Xeon).", "Our DFT code, r²SCAN single point, 4 runs (80 atoms): from 16 s (2×2×2 k-mesh) to 57 s (4×4×4 k-mesh) on 4 vCPUs, summing to 2.6 min.", "Our DFT code, r²SCAN relaxation (80 atoms, 3×3×3 k-mesh, 5 steps): 4 s on one H100 GPU.", "Our DFT code, PBE0 relaxation (80 atoms, 2×2×2 k-mesh, 4 steps): 10 min on 32 vCPUs (Intel Xeon).", "Our DFT code, r²SCAN single point with band energies, 2 runs (80 atoms, 3×3×3 k-mesh, bands at 8 k-points): 3 to 4 s each on one H100 GPU.", "Our DFT code, r²SCAN single point with band energies (80 atoms, 3×3×3 k-mesh, bands at 2 k-points): 31 s on 4 vCPUs (Intel Xeon 6975P-C).", "Our DFT code, PBE0 single point (80 atoms, 2×2×2 k-mesh): 3.1 min on 16 vCPUs (Intel Xeon).", "Together these used 6.4 vCPU-hours and 10 s of an H100."]}}